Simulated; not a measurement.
{"formula": "Cs6Bi4O9", "space_group": "P-1", "property": "elastic stiffness", "method": {"name": "r²SCAN, from the stresses under strains of about 1% with the atoms relaxed, at 0 K", "program": "dft", "known_error": "In our tests of r²SCAN on semiconductors and insulators without moments, the bulk modulus was typically 6% from the measured one (167 crystals), and the shear modulus 4%, mostly too high (57)."}, "notes": ["The constants are the independent ones, in Voigt's notation, with x along a and y in the plane of a and b.", "The first three moduli are a polycrystal's, as Hill's means of Reuss's and Voigt's bounds, and they give the sound speeds and the Debye temperature. The hydrostatic bulk modulus is a single crystal's, in the limit of zero pressure. The minimum conductivity is Cahill's estimate of what vibrations alone would carry in the same solid fully disordered, at high temperature, and isn't the crystal's.", "An elastically stable crystal can still have unstable vibrations.", "The values leave out spin–orbit coupling."], "structure": {"cell": {"a": 8.192, "b": 9.98, "c": 12.359, "alpha": 104.21, "beta": 94.29, "gamma": 91.57}, "sites": [["Cs", "2i", 0.0607, 0.2626, 0.2592], ["Cs", "2i", 0.1204, 0.0509, 0.6384], ["Cs", "2i", 0.121, 0.8636, 0.0567], ["Cs", "2i", 0.3481, 0.3554, 0.5523], ["Cs", "2i", 0.3846, 0.5411, 0.1354], ["Cs", "2i", 0.4331, 0.7487, 0.7531], ["Bi", "2i", 0.1107, 0.4334, 0.8547], ["Bi", "2i", 0.1674, 0.6675, 0.4127], ["Bi", "2i", 0.3615, 0.1408, 0.9297], ["Bi", "2i", 0.3884, 0.9589, 0.3686], ["O", "2i", 0.0574, 0.431, 0.686], ["O", "2i", 0.2093, 0.7745, 0.2918], ["O", "2i", 0.2036, 0.9776, 0.8574], ["O", "2i", 0.2096, 0.0943, 0.4046], ["O", "2i", 0.2446, 0.2209, 0.0683], ["O", "2i", 0.269, 0.5992, 0.8927], ["O", "2i", 0.2875, 0.2806, 0.8284], ["O", "2i", 0.3153, 0.5088, 0.364], ["O", "2i", 0.4022, 0.8775, 0.5094]], "relaxed_in": "r²SCAN", "starting_structure": "a measured one from the Crystallography Open Database"}, "values": {"bulk_modulus_GPa": 21.1, "shear_modulus_GPa": 8.4, "young_modulus_GPa": 22.2, "poisson_ratio": 0.33, "elastically_stable": true, "elastic_constants_GPa": {"C11": 36.6, "C12": 12.2, "C13": 15.3, "C22": 44.9, "C23": 13.5, "C33": 29.8, "C44": 7.7, "C55": 8.9, "C66": 5.7, "C14": -2.6, "C15": 0.9, "C16": -1.1, "C24": -0.6, "C25": -0.3, "C26": -0.4, "C34": 3.4, "C35": 2.6, "C36": -0.6, "C45": -0.2, "C46": -0.1, "C56": -1.1}, "density_g_per_cm3": 6.05, "hydrostatic_bulk_modulus_GPa": 20.8, "bulk_modulus_bounds_GPa": [20.8, 21.5], "shear_modulus_bounds_GPa": [7.6, 9.1], "universal_anisotropy_index": 1.1, "bulk_over_shear_modulus": 2.53, "young_moduli_along_x_y_z_GPa": [25.6, 37.3, 18.4], "linear_compressibilities_along_x_y_z_per_TPa": [14.2, 11.7, 22.2], "longitudinal_sound_speed_km_per_s": 2.31, "transverse_sound_speed_km_per_s": 1.18, "mean_sound_speed_km_per_s": 1.32, "debye_temperature_K": 133, "minimum_lattice_thermal_conductivity_W_per_m_K": 0.3}, "ground_state": {"method": "r²SCAN", "program": "dft", "energy_above_hull_meV_per_atom": 9, "magnetic_order": "none"}, "notes_on_the_results": {"notes": ["The remaining notes are on the crystal's structure and ground state.", "Without spin–orbit coupling, a wide gap in r²SCAN of an oxide of Bi is typically within about 10% of the measured edge of absorption."]}, "run_times": {"this_property": ["r²SCAN relaxation in a fixed cell for the elastic constants, 13 runs (38 atoms, 24 k-points): from 35 s to 3.0 min (both of those: 6 steps) on 16 vCPUs, summing to 17 min."]}}